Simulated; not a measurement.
{"series": "On surfaces of ZrF₄, SiCl₂(CH₃)₂ hands one Cl to a metal atom, and leaves with one of the surface's halogen atoms", "what_changes": "the face or the site", "about": "These values are gathered from the members' own records, and the series may have further members that aren't given here. A pair of members is compared in the methods that have both. The methods disagree on it if two put it in opposite orders, each by more than any stated margin, and it's otherwise too close to tell if one is within that margin. Signs are counted likewise. A percentage is null where the mean size is within the margin. Agreement between methods doesn't show that they're right.", "quantities": [{"quantity": "the barrier from the lowest earlier minimum on the surface to the saddle, in eV", "methods_and_checks": ["A model of a step in thermal atomic layer etching. Materials and reagents are varied systematically, so this pair needn't be a known or workable etch. A star marks what is bound to the surface. Each gas is the one written molecule, though some would condense or form dimers, as those of Al and Ga do strongly. Plane-wave PAW DFT on slabs in the DFT code, with no zero-point terms. A learned potential proposed the structures, r²SCAN+rVV10 converged them, and any other method is a single point on those. This sort missed our check against the temperatures at which chlorosilanes begin to exchange Cl for F on fluoride powders, which tests only an order. Over 14 cases, the path's highest point over the free reagent in r²SCAN+rVV10 put 16 of 22 like pairs (73%) in the measured order, where the mark was 75% and chance gives 50%. No other reagent or sort of surface was tested. Si(CH₃)₄, which doesn't react, lay above SiCl₄ on 5 of the 5 fluorides that have both values, where the mark was 5 of 6. No single step's measured barrier was found. RPBE has no dispersion term, so can put a state that dispersion binds, as it does a large adsorbed molecule, far too high. The methods' agreement is therefore also counted without it. A search with twice the effort and another seed led DFT to a highest saddle or a product over 0.1 eV lower in 8 of 28 repeated cases (by up to 1.19 eV), and to another sort of outcome in 3. On bare oxides alone, it found a lower one in 4 of 7. "], "members": [{"member": "amorphous ZrF₄", "note": "F* + SiCl₂(CH₃)₂ → Cl* + SiFCl(CH₃)₂. Si goes to a terminal F of the same Zr atom. Its own record lists a doubt.", "r²SCAN+rVV10": 0.7, "HSE06-D3(BJ)": 0.7, "rev-vdW-DF2": 0.65, "RPBE": 0.57, "ωB97M-V": 0.71}, {"member": "β-ZrF₄(-111)", "note": "F* + SiCl₂(CH₃)₂ → Cl* + SiFCl(CH₃)₂. Si goes to a terminal F of the same Zr atom. Its own record lists a doubt. It counts from the gas bound at another site.", "r²SCAN+rVV10": 1.01, "HSE06-D3(BJ)": 1.06, "rev-vdW-DF2": 0.96, "RPBE": 0.71, "ωB97M-V": 1.06}, {"member": "β-ZrF₄(100)", "note": "F* + SiCl₂(CH₃)₂ → Cl* + SiFCl(CH₃)₂. Si goes to a terminal F that isn't bonded to that Zr atom. Its own record lists a doubt.", "r²SCAN+rVV10": 0.94, "HSE06-D3(BJ)": 0.98, "rev-vdW-DF2": 0.95, "RPBE": 1.16, "ωB97M-V": 0.95}, {"member": "β-ZrF₄(100) with one added ZrF₄ unit", "note": "F* + SiCl₂(CH₃)₂ → Cl* + SiFCl(CH₃)₂. Si goes to a terminal F of the same Zr atom. Its starting surface lies 0.1 eV above its lowest form. Its own record lists a doubt. It counts from the gas bound at another site.", "r²SCAN+rVV10": 0.88, "HSE06-D3(BJ)": 0.91, "rev-vdW-DF2": 0.79, "RPBE": 0.79, "ωB97M-V": 0.91}], "agreement": {"margin": 0.03, "all methods but RPBE": {"on_each_member's_sign": {"agree": 4, "disagree": 0}, "on_each_pair's_order": {"agree": 5, "disagree": 0, "too_close_to_tell": 1}}, "all methods": {"on_each_member's_sign": {"agree": 4, "disagree": 0}, "on_each_pair's_order": {"agree": 4, "disagree": 2}}, "HSE06-D3(BJ) against r²SCAN+rVV10": {"on_each_member's_sign": {"agree": 4, "disagree": 0}, "on_each_pair's_order": {"agree": 6, "disagree": 0}, "mean_difference": 0.03, "mean_absolute_difference_as_percent_of_the_mean_size": 3.4, "mean_absolute_difference_in_changes_between_members_as_percent_of_their_mean_size": 16.2}, "rev-vdW-DF2 against r²SCAN+rVV10": {"on_each_member's_sign": {"agree": 4, "disagree": 0}, "on_each_pair's_order": {"agree": 5, "disagree": 0, "too_close_to_tell": 1}, "mean_difference": -0.045, "mean_absolute_difference_as_percent_of_the_mean_size": 5.7, "mean_absolute_difference_in_changes_between_members_as_percent_of_their_mean_size": 30.3}, "ωB97M-V against r²SCAN+rVV10": {"on_each_member's_sign": {"agree": 4, "disagree": 0}, "on_each_pair's_order": {"agree": 6, "disagree": 0}, "mean_difference": 0.025, "mean_absolute_difference_as_percent_of_the_mean_size": 2.8, "mean_absolute_difference_in_changes_between_members_as_percent_of_their_mean_size": 14.1}, "RPBE against r²SCAN+rVV10": {"on_each_member's_sign": {"agree": 4, "disagree": 0}, "on_each_pair's_order": {"agree": 4, "disagree": 2}, "mean_difference": -0.075, "mean_absolute_difference_as_percent_of_the_mean_size": 21.0, "mean_absolute_difference_in_changes_between_members_as_percent_of_their_mean_size": 161.6}}}, {"quantity": "the largest rise on the whole way from the reactants to the products, any desorption included, in eV", "methods_and_checks": ["A model of a step in thermal atomic layer etching. Materials and reagents are varied systematically, so this pair needn't be a known or workable etch. A star marks what is bound to the surface. Each gas is the one written molecule, though some would condense or form dimers, as those of Al and Ga do strongly. Plane-wave PAW DFT on slabs in the DFT code, with no zero-point terms. A learned potential proposed the structures, r²SCAN+rVV10 converged them, and any other method is a single point on those. This sort missed our check against the temperatures at which chlorosilanes begin to exchange Cl for F on fluoride powders, which tests only an order. Over 14 cases, the path's highest point over the free reagent in r²SCAN+rVV10 put 16 of 22 like pairs (73%) in the measured order, where the mark was 75% and chance gives 50%. No other reagent or sort of surface was tested. Si(CH₃)₄, which doesn't react, lay above SiCl₄ on 5 of the 5 fluorides that have both values, where the mark was 5 of 6. No single step's measured barrier was found. RPBE has no dispersion term, so can put a state that dispersion binds, as it does a large adsorbed molecule, far too high. The methods' agreement is therefore also counted without it. A search with twice the effort and another seed led DFT to a highest saddle or a product over 0.1 eV lower in 8 of 28 repeated cases (by up to 1.19 eV), and to another sort of outcome in 3. On bare oxides alone, it found a lower one in 4 of 7. "], "members": [{"member": "amorphous ZrF₄", "note": "F* + SiCl₂(CH₃)₂ → Cl* + SiFCl(CH₃)₂. Si goes to a terminal F of the same Zr atom. Its own record lists a doubt.", "r²SCAN+rVV10": 0.7, "HSE06-D3(BJ)": 0.7, "rev-vdW-DF2": 0.65, "RPBE": 1.05, "ωB97M-V": 0.71}, {"member": "β-ZrF₄(-111)", "note": "F* + SiCl₂(CH₃)₂ → Cl* + SiFCl(CH₃)₂. Si goes to a terminal F of the same Zr atom. Its own record lists a doubt. It counts from the gas bound at another site.", "r²SCAN+rVV10": 1.01, "HSE06-D3(BJ)": 1.06, "rev-vdW-DF2": 0.96, "RPBE": 1.2, "ωB97M-V": 1.06}, {"member": "β-ZrF₄(100)", "note": "F* + SiCl₂(CH₃)₂ → Cl* + SiFCl(CH₃)₂. Si goes to a terminal F that isn't bonded to that Zr atom. Its path ends far above the lowest product."}, {"member": "β-ZrF₄(100) with one added ZrF₄ unit", "note": "F* + SiCl₂(CH₃)₂ → Cl* + SiFCl(CH₃)₂. Si goes to a terminal F of the same Zr atom. Its starting surface lies 0.1 eV above its lowest form. In r²SCAN+rVV10 it is the leaving molecule's desorption (with any later settling of the surface), after the exchange, from the most strongly bound state that was found, into which no path was calculated. Along the path alone it's 0.91 eV. Its own record lists a doubt.", "r²SCAN+rVV10": 1.1, "HSE06-D3(BJ)": 1.06, "rev-vdW-DF2": 0.84, "RPBE": 0.92, "ωB97M-V": 1.12}], "agreement": {"margin": 0.03, "all methods but RPBE": {"on_each_member's_sign": {"agree": 3, "disagree": 0}, "on_each_pair's_order": {"agree": 2, "disagree": 1}}, "all methods": {"on_each_member's_sign": {"agree": 3, "disagree": 0}, "on_each_pair's_order": {"agree": 1, "disagree": 2}}, "HSE06-D3(BJ) against r²SCAN+rVV10": {"on_each_member's_sign": {"agree": 3, "disagree": 0}, "on_each_pair's_order": {"agree": 2, "disagree": 0, "too_close_to_tell": 1}, "mean_difference": 0.00333, "mean_absolute_difference_as_percent_of_the_mean_size": 3.2, "mean_absolute_difference_in_changes_between_members_as_percent_of_their_mean_size": 22.5}, "rev-vdW-DF2 against r²SCAN+rVV10": {"on_each_member's_sign": {"agree": 3, "disagree": 0}, "on_each_pair's_order": {"agree": 2, "disagree": 1}, "mean_difference": -0.12, "mean_absolute_difference_as_percent_of_the_mean_size": 12.8, "mean_absolute_difference_in_changes_between_members_as_percent_of_their_mean_size": 52.5}, "ωB97M-V against r²SCAN+rVV10": {"on_each_member's_sign": {"agree": 3, "disagree": 0}, "on_each_pair's_order": {"agree": 3, "disagree": 0}, "mean_difference": 0.0267, "mean_absolute_difference_as_percent_of_the_mean_size": 2.8, "mean_absolute_difference_in_changes_between_members_as_percent_of_their_mean_size": 10.0}, "RPBE against r²SCAN+rVV10": {"on_each_member's_sign": {"agree": 3, "disagree": 0}, "on_each_pair's_order": {"agree": 1, "disagree": 2}, "mean_difference": 0.12, "mean_absolute_difference_as_percent_of_the_mean_size": 25.6, "mean_absolute_difference_in_changes_between_members_as_percent_of_their_mean_size": 132.5}}}, {"quantity": "the saddle's energy from the gas, in eV", "methods_and_checks": ["A model of a step in thermal atomic layer etching. Materials and reagents are varied systematically, so this pair needn't be a known or workable etch. A star marks what is bound to the surface. Each gas is the one written molecule, though some would condense or form dimers, as those of Al and Ga do strongly. Plane-wave PAW DFT on slabs in the DFT code, with no zero-point terms. A learned potential proposed the structures, r²SCAN+rVV10 converged them, and any other method is a single point on those. This sort missed our check against the temperatures at which chlorosilanes begin to exchange Cl for F on fluoride powders, which tests only an order. Over 14 cases, the path's highest point over the free reagent in r²SCAN+rVV10 put 16 of 22 like pairs (73%) in the measured order, where the mark was 75% and chance gives 50%. No other reagent or sort of surface was tested. Si(CH₃)₄, which doesn't react, lay above SiCl₄ on 5 of the 5 fluorides that have both values, where the mark was 5 of 6. No single step's measured barrier was found. RPBE has no dispersion term, so can put a state that dispersion binds, as it does a large adsorbed molecule, far too high. The methods' agreement is therefore also counted without it. A search with twice the effort and another seed led DFT to a highest saddle or a product over 0.1 eV lower in 8 of 28 repeated cases (by up to 1.19 eV), and to another sort of outcome in 3. On bare oxides alone, it found a lower one in 4 of 7. "], "members": [{"member": "amorphous ZrF₄", "note": "F* + SiCl₂(CH₃)₂ → Cl* + SiFCl(CH₃)₂. Si goes to a terminal F of the same Zr atom. Its own record lists a doubt.", "r²SCAN+rVV10": 0.1, "HSE06-D3(BJ)": 0.14, "rev-vdW-DF2": 0.23, "RPBE": 1.05, "ωB97M-V": 0.12}, {"member": "β-ZrF₄(-111)", "note": "F* + SiCl₂(CH₃)₂ → Cl* + SiFCl(CH₃)₂. Si goes to a terminal F of the same Zr atom. Its own record lists a doubt.", "r²SCAN+rVV10": 0.31, "HSE06-D3(BJ)": 0.36, "rev-vdW-DF2": 0.44, "RPBE": 1.2, "ωB97M-V": 0.34}, {"member": "β-ZrF₄(100)", "note": "F* + SiCl₂(CH₃)₂ → Cl* + SiFCl(CH₃)₂. Si goes to a terminal F that isn't bonded to that Zr atom. Its own record lists a doubt.", "r²SCAN+rVV10": 0.05, "HSE06-D3(BJ)": 0.12, "rev-vdW-DF2": 0.28, "RPBE": 1.57, "ωB97M-V": 0.04}, {"member": "β-ZrF₄(100) with one added ZrF₄ unit", "note": "F* + SiCl₂(CH₃)₂ → Cl* + SiFCl(CH₃)₂. Si goes to a terminal F of the same Zr atom. Its starting surface lies 0.1 eV above its lowest form. Its own record lists a doubt.", "r²SCAN+rVV10": -0.04, "HSE06-D3(BJ)": 0.01, "rev-vdW-DF2": 0.1, "RPBE": 0.92, "ωB97M-V": -0.02}], "agreement": {"margin": 0.03, "all methods but RPBE": {"on_each_member's_sign": {"agree": 3, "disagree": 1}, "on_each_pair's_order": {"agree": 5, "disagree": 1}}, "all methods": {"on_each_member's_sign": {"agree": 3, "disagree": 1}, "on_each_pair's_order": {"agree": 4, "disagree": 2}}, "HSE06-D3(BJ) against r²SCAN+rVV10": {"on_each_member's_sign": {"agree": 3, "disagree": 0, "too_close_to_tell": 1}, "on_each_pair's_order": {"agree": 5, "disagree": 0, "too_close_to_tell": 1}, "mean_difference": 0.0525, "mean_absolute_difference_as_percent_of_the_mean_size": 42.0, "mean_absolute_difference_in_changes_between_members_as_percent_of_their_mean_size": 8.2}, "rev-vdW-DF2 against r²SCAN+rVV10": {"on_each_member's_sign": {"agree": 3, "disagree": 1}, "on_each_pair's_order": {"agree": 5, "disagree": 1}, "mean_difference": 0.158, "mean_absolute_difference_as_percent_of_the_mean_size": 126.0, "mean_absolute_difference_in_changes_between_members_as_percent_of_their_mean_size": 28.2}, "ωB97M-V against r²SCAN+rVV10": {"on_each_member's_sign": {"agree": 3, "disagree": 0, "too_close_to_tell": 1}, "on_each_pair's_order": {"agree": 6, "disagree": 0}, "mean_difference": 0.015, "mean_absolute_difference_as_percent_of_the_mean_size": 16.0, "mean_absolute_difference_in_changes_between_members_as_percent_of_their_mean_size": 10.9}, "RPBE against r²SCAN+rVV10": {"on_each_member's_sign": {"agree": 3, "disagree": 1}, "on_each_pair's_order": {"agree": 4, "disagree": 2}, "mean_difference": 1.08, "mean_absolute_difference_as_percent_of_the_mean_size": 864.0, "mean_absolute_difference_in_changes_between_members_as_percent_of_their_mean_size": 172.7}}}, {"quantity": "the adsorption energy, in eV", "methods_and_checks": ["A model of a step in thermal atomic layer etching. Materials and reagents are varied systematically, so this pair needn't be a known or workable etch. A star marks what is bound to the surface. Each gas is the one written molecule, though some would condense or form dimers, as those of Al and Ga do strongly. Plane-wave PAW DFT on slabs in the DFT code, with no zero-point terms. A learned potential proposed the structures, r²SCAN+rVV10 converged them, and any other method is a single point on those. This sort missed our check against the temperatures at which chlorosilanes begin to exchange Cl for F on fluoride powders, which tests only an order. Over 14 cases, the path's highest point over the free reagent in r²SCAN+rVV10 put 16 of 22 like pairs (73%) in the measured order, where the mark was 75% and chance gives 50%. No other reagent or sort of surface was tested. Si(CH₃)₄, which doesn't react, lay above SiCl₄ on 5 of the 5 fluorides that have both values, where the mark was 5 of 6. No single step's measured barrier was found. RPBE has no dispersion term, so can put a state that dispersion binds, as it does a large adsorbed molecule, far too high. The methods' agreement is therefore also counted without it. A search with twice the effort and another seed led DFT to a highest saddle or a product over 0.1 eV lower in 8 of 28 repeated cases (by up to 1.19 eV), and to another sort of outcome in 3. On bare oxides alone, it found a lower one in 4 of 7. "], "members": [{"member": "amorphous ZrF₄", "note": "F* + SiCl₂(CH₃)₂ → Cl* + SiFCl(CH₃)₂. Its own record lists a doubt.", "r²SCAN+rVV10": -0.61, "HSE06-D3(BJ)": -0.57, "rev-vdW-DF2": -0.42, "RPBE": 0.48, "ωB97M-V": -0.6}, {"member": "β-ZrF₄(-111)", "note": "F* + SiCl₂(CH₃)₂ → Cl* + SiFCl(CH₃)₂. Its own record lists a doubt.", "r²SCAN+rVV10": -0.7, "HSE06-D3(BJ)": -0.7, "rev-vdW-DF2": -0.51, "RPBE": 0.49, "ωB97M-V": -0.72}, {"member": "β-ZrF₄(100)", "note": "F* + SiCl₂(CH₃)₂ → Cl* + SiFCl(CH₃)₂. Its own record lists a doubt.", "r²SCAN+rVV10": -0.89, "HSE06-D3(BJ)": -0.85, "rev-vdW-DF2": -0.67, "RPBE": 0.42, "ωB97M-V": -0.91}, {"member": "β-ZrF₄(100) with one added ZrF₄ unit", "note": "F* + SiCl₂(CH₃)₂ → Cl* + SiFCl(CH₃)₂. Its starting surface lies 0.1 eV above its lowest form. Its own record lists a doubt.", "r²SCAN+rVV10": -0.92, "HSE06-D3(BJ)": -0.9, "rev-vdW-DF2": -0.69, "RPBE": 0.43, "ωB97M-V": -0.94}], "agreement": {"margin": 0.03, "all methods but RPBE": {"on_each_member's_sign": {"agree": 4, "disagree": 0}, "on_each_pair's_order": {"agree": 5, "disagree": 0, "too_close_to_tell": 1}}, "all methods": {"on_each_member's_sign": {"agree": 0, "disagree": 4}, "on_each_pair's_order": {"agree": 4, "disagree": 0, "too_close_to_tell": 2}}, "HSE06-D3(BJ) against r²SCAN+rVV10": {"on_each_member's_sign": {"agree": 4, "disagree": 0}, "on_each_pair's_order": {"agree": 5, "disagree": 0, "too_close_to_tell": 1}, "mean_difference": 0.025, "mean_absolute_difference_as_percent_of_the_mean_size": 3.2, "mean_absolute_difference_in_changes_between_members_as_percent_of_their_mean_size": 12.5}, "rev-vdW-DF2 against r²SCAN+rVV10": {"on_each_member's_sign": {"agree": 4, "disagree": 0}, "on_each_pair's_order": {"agree": 5, "disagree": 0, "too_close_to_tell": 1}, "mean_difference": 0.208, "mean_absolute_difference_as_percent_of_the_mean_size": 26.6, "mean_absolute_difference_in_changes_between_members_as_percent_of_their_mean_size": 13.4}, "ωB97M-V against r²SCAN+rVV10": {"on_each_member's_sign": {"agree": 4, "disagree": 0}, "on_each_pair's_order": {"agree": 5, "disagree": 0, "too_close_to_tell": 1}, "mean_difference": -0.0125, "mean_absolute_difference_as_percent_of_the_mean_size": 2.2, "mean_absolute_difference_in_changes_between_members_as_percent_of_their_mean_size": 8.0}, "RPBE against r²SCAN+rVV10": {"on_each_member's_sign": {"agree": 0, "disagree": 4}, "on_each_pair's_order": {"agree": 4, "disagree": 0, "too_close_to_tell": 2}, "mean_difference": 1.23, "mean_absolute_difference_as_percent_of_the_mean_size": 158.3, "mean_absolute_difference_in_changes_between_members_as_percent_of_their_mean_size": 80.4}}}, {"quantity": "the reaction energy, in eV", "methods_and_checks": ["A model of a step in thermal atomic layer etching. Materials and reagents are varied systematically, so this pair needn't be a known or workable etch. A star marks what is bound to the surface. Each gas is the one written molecule, though some would condense or form dimers, as those of Al and Ga do strongly. Plane-wave PAW DFT on slabs in the DFT code, with no zero-point terms. A learned potential proposed the structures, r²SCAN+rVV10 converged them, and any other method is a single point on those. This sort missed our check against the temperatures at which chlorosilanes begin to exchange Cl for F on fluoride powders, which tests only an order. Over 14 cases, the path's highest point over the free reagent in r²SCAN+rVV10 put 16 of 22 like pairs (73%) in the measured order, where the mark was 75% and chance gives 50%. No other reagent or sort of surface was tested. Si(CH₃)₄, which doesn't react, lay above SiCl₄ on 5 of the 5 fluorides that have both values, where the mark was 5 of 6. No single step's measured barrier was found. RPBE has no dispersion term, so can put a state that dispersion binds, as it does a large adsorbed molecule, far too high. The methods' agreement is therefore also counted without it. A search with twice the effort and another seed led DFT to a highest saddle or a product over 0.1 eV lower in 8 of 28 repeated cases (by up to 1.19 eV), and to another sort of outcome in 3. On bare oxides alone, it found a lower one in 4 of 7. "], "members": [{"member": "amorphous ZrF₄", "note": "F* + SiCl₂(CH₃)₂ → Cl* + SiFCl(CH₃)₂. Its own record lists a doubt.", "r²SCAN+rVV10": -0.22, "HSE06-D3(BJ)": -0.19, "rev-vdW-DF2": -0.15, "RPBE": -0.06, "ωB97M-V": -0.18}, {"member": "β-ZrF₄(-111)", "note": "F* + SiCl₂(CH₃)₂ → Cl* + SiFCl(CH₃)₂. Its own record lists a doubt.", "r²SCAN+rVV10": -0.2, "HSE06-D3(BJ)": -0.18, "rev-vdW-DF2": -0.14, "RPBE": -0.06, "ωB97M-V": -0.16}, {"member": "β-ZrF₄(100)", "note": "F* + SiCl₂(CH₃)₂ → Cl* + SiFCl(CH₃)₂. The surface after is in the lowest form that was found with the ligand on that atom, and not the path's own. Its own record lists a doubt.", "r²SCAN+rVV10": -0.22, "rev-vdW-DF2": -0.15, "RPBE": -0.03, "HSE06-D3(BJ)": -0.2, "ωB97M-V": -0.18}, {"member": "β-ZrF₄(100) with one added ZrF₄ unit", "note": "F* + SiCl₂(CH₃)₂ → Cl* + SiFCl(CH₃)₂. The surfaces before and after are each in the lowest form that was found with the ligand on that atom, and not the path's own. Any moves count from a rebuilt surface, 0.06 eV below the prepared one in r²SCAN+rVV10, in which the Zr atom has 6 F as neighbours. r²SCAN+rVV10 chose those forms, and in rev-vdW-DF2, RPBE and HSE06-D3(BJ) the path's own starting surface is lower, and in RPBE the path's own product is lower. Its own record lists a doubt.", "r²SCAN+rVV10": -0.22, "rev-vdW-DF2": -0.15, "RPBE": -0.08, "HSE06-D3(BJ)": -0.19, "ωB97M-V": -0.18}], "agreement": {"margin": 0.03, "all methods but RPBE": {"on_each_member's_sign": {"agree": 4, "disagree": 0}, "on_each_pair's_order": {"agree": 0, "disagree": 0, "too_close_to_tell": 6}}, "all methods": {"on_each_member's_sign": {"agree": 3, "disagree": 0, "too_close_to_tell": 1}, "on_each_pair's_order": {"agree": 0, "disagree": 0, "too_close_to_tell": 6}}, "HSE06-D3(BJ) against r²SCAN+rVV10": {"on_each_member's_sign": {"agree": 4, "disagree": 0}, "on_each_pair's_order": {"agree": 0, "disagree": 0, "too_close_to_tell": 6}, "mean_difference": 0.025, "mean_absolute_difference_as_percent_of_the_mean_size": 11.6, "mean_absolute_difference_in_changes_between_members_as_percent_of_their_mean_size": null}, "rev-vdW-DF2 against r²SCAN+rVV10": {"on_each_member's_sign": {"agree": 4, "disagree": 0}, "on_each_pair's_order": {"agree": 0, "disagree": 0, "too_close_to_tell": 6}, "mean_difference": 0.0675, "mean_absolute_difference_as_percent_of_the_mean_size": 31.4, "mean_absolute_difference_in_changes_between_members_as_percent_of_their_mean_size": null}, "ωB97M-V against r²SCAN+rVV10": {"on_each_member's_sign": {"agree": 4, "disagree": 0}, "on_each_pair's_order": {"agree": 0, "disagree": 0, "too_close_to_tell": 6}, "mean_difference": 0.04, "mean_absolute_difference_as_percent_of_the_mean_size": 18.6, "mean_absolute_difference_in_changes_between_members_as_percent_of_their_mean_size": null}, "RPBE against r²SCAN+rVV10": {"on_each_member's_sign": {"agree": 3, "disagree": 0, "too_close_to_tell": 1}, "on_each_pair's_order": {"agree": 0, "disagree": 0, "too_close_to_tell": 6}, "mean_difference": 0.158, "mean_absolute_difference_as_percent_of_the_mean_size": 73.3, "mean_absolute_difference_in_changes_between_members_as_percent_of_their_mean_size": null}}}]}